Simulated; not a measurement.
{"formula": "Ta3RuRh2", "space_group": "Imma", "property": "orbital make-up of the electronic states", "method": {"name": "r²SCAN, with Löwdin's projections of the states", "program": "our DFT code", "known_error": "In our tests on 61 crystals, our DFT code and VASP agreed within 0.05 eV on a centre and 1 point on a share nine times in ten, but another choice of orbitals often changes a share by 10 to 60% of itself, and typically moves a centre by 0.1 eV, or by 0.3 for an early metal's d and 0.7 for a metal's p."}, "notes": ["Our DFT code projects the states on free atoms' orbitals, made orthogonal by Löwdin's method, and our own script averages over energy, so counts and shares are approximate.", "A shell's centre is the mean energy of the middle 80% of its filled states, over all its element's atoms, and its marks are the means around their 10% and 90% points. Its count includes its share of the bonds, so a formally empty shell has one too.", "Energies are from the Fermi level, and states are counted down to −12 eV, or −17 for Ta 5d. A shell may have gaps between its marks, so its centre is a mean and needn't be a level. Weight in a distant band can pull a mark far out, and the centre too.", "Densities of states are of both spins, and are converged to about 5%, except beside narrow peaks and in dips. Those at the Fermi level are averaged over about 0.1 eV, so beside a steep edge they take in its tail.", "The rest of the states lies in shells that aren't named, such as most elements' outer s, or in no orbital, as between the atoms. Most metals' empty p shells aren't projected on, so their neighbours' counts and shares take in part of that weight.", "These states are calculated without spin–orbit coupling, which would split Ta 5d."], "structure": {"cell": {"a": 4.128, "b": 7.391, "c": 12.34}, "sites": [["Ta", "4a", 0, 0, 0], ["Ta", "8h", 0, 0.0086, 0.3322], ["Ru", "4e", 0, 0.25, 0.1615], ["Rh", "4e", 0, 0.25, 0.5076], ["Rh", "4e", 0, 0.25, 0.8309]], "relaxed_in": "r²SCAN", "starting_structure": "a calculated one from the Alexandria database"}, "values": {"filled_shells": {"Ta 5d": {"electrons_per_atom": 3.8, "centre_eV": -2.8, "lower_mark_eV": -5.1, "upper_mark_eV": -0.4}, "Ru 4d": {"electrons_per_atom": 7.3, "centre_eV": -2.97, "lower_mark_eV": -4.9, "upper_mark_eV": -1.1}, "Rh 4d": {"electrons_per_atom": 8.2, "centre_eV": -3.19, "lower_mark_eV": -5.0, "upper_mark_eV": -1.2}}, "states_at_the_fermi_level_per_eV_per_atom": 0.84, "mean_states_per_eV_per_atom_in_ranges_from_the_fermi_level": {"−1.5 to 0 eV": 0.84, "−0.3 to 0 eV": 0.95, "0 to 0.3 eV": 0.75, "0 to 1.5 eV": 0.71}, "shares_at_the_fermi_level_percent": {"Ta 5d": 58, "Rh 4d": 20, "Ru 4d": 11, "the rest": 11}, "states_at_the_fermi_level_per_eV_per_atom_of_its_element": {"Ta 5d": 0.98, "Ru 4d": 0.55, "Rh 4d": 0.5}}, "ground_state": {"method": "r²SCAN", "program": "our DFT code", "energy_above_hull_meV_per_atom": 65, "magnetic_order": "none"}, "notes_on_the_results": {"notes": ["Within 1.5 eV of the Fermi level the density of states, per eV and atom and averaged over about 0.1 eV, is highest (0.99) at −0.20 eV. Within 1.5 eV of the Fermi level it is lowest (0.67) at +0.40 eV."]}, "run_times": {"this_property": ["Our DFT code, r²SCAN single point with density of states (12 atoms, 9×9×9 k-mesh, 17×17×17 k-mesh for the density of states): 2.1 min on 16 vCPUs (Intel Xeon)."]}}